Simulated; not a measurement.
{"formula": "AgPuO(PO4)", "space_group": "C2/c", "property": "magnetic ground state among collinear orders", "method": {"name": "r²SCAN+U (U = 1 eV on Pu)", "program": "dft", "known_error": "Our tests don't give its error for the magnetic order of a compound of Np or Pu, and it can choose the wrong order, or give one to a crystal that really has none."}, "notes": ["The moments are spins alone, and a site's is that within a sphere whose radius is about 0.4 of its atom's shortest bond.", "A label such as O1 counts that element's sites, in the structure's order.", "The values with spin–orbit coupling rest on a further run, with no atom moved and the spins started along c. All the others leave it out. A small change in an actinide's spin doesn't show that the coupling matters little.", "The moments on plutonium are the spins alone, without the orbital moment, which opposes the spin and is usually as large or larger. The real moments on plutonium, and their order, may be quite different, or they may vanish."], "caution": "Some of these results are doubtful; see the notes after them.", "values": {"magnetic_order": "ferromagnetic", "kind_of_order_is_decided_in_this_method": false, "net_moment_μB_per_formula_unit": 4.0, "magnetisation_T": 0.39, "site_moments_μB": {"Pu": 3.51, "O1": -0.08}, "with_spin_orbit": {"sizes_of_spin_moments_μB": {"Pu": 3.33}, "net_spin_moment_μB_per_formula_unit": 3.84}, "without_it_on_the_same_k_points": {"sizes_of_spin_moments_μB": {"Pu": 3.51}, "net_spin_moment_μB_per_formula_unit": 4.0}, "list_of_orders": [{"order": "spins opposed in none of the Pu–Pu pairs at 4.02 Å and half at 5.86 Å", "energy_meV_per_magnetic_atom": -0.6}, {"order": "spins opposed in none of the Pu–Pu pairs at 4.02 Å and all at 5.86 Å", "energy_meV_per_magnetic_atom": -0.4}, {"order": "parallel spins", "energy_meV_per_magnetic_atom": 0}, {"order": "spins opposed in half of the Pu–Pu pairs at 4.02 Å and 3/4 at 5.86 Å", "energy_meV_per_magnetic_atom": 11.7}, {"order": "spins opposed in all of the Pu–Pu pairs at 4.02 Å and all at 5.86 Å", "energy_meV_per_magnetic_atom": 25}]}, "structure": {"cell": {"a": 7.656, "b": 8.88, "c": 8.04, "beta": 118.18}, "sites": [["Ag", "4e", 0, 0.3251, 0.25], ["Pu", "4a", 0, 0, 0], ["P", "4e", 0, 0.6658, 0.25], ["O", "4e", 0, 0.0804, 0.25], ["O", "8f", 0.0649, 0.2352, 0.6321], ["O", "8f", 0.1708, 0.4403, 0.8796]], "relaxed_in": "r²SCAN+U (U = 1 eV on Pu)", "starting_structure": "a calculated one from the Alexandria database"}, "ground_state": {"method": "r²SCAN+U", "program": "dft", "energy_above_hull_meV_per_atom": 40}, "notes_on_the_results": {"notes": ["By their coarse meshes of k-points, the list's energies can be several meV off.", "The magnetic order is undecided, since the lowest states are too close to rank with confidence. One of them has opposed spins and no net moment, and the values are for another. The pairs that O bridges at over 140° are Pu–O–Pu at 4.02 Å (141°).", "No state is clearly lower than this one, of those found from nine collinear starts. The list's distances and energies, per Pu, are from rougher runs with fewer k-points, on the structure relaxed from parallel spins. With the full k-points, and relaxed only where that promised a gain, the best other state lies 0.1 meV per Pu lower. That is so slight that parallel spins are shown by convention. The list leaves out further states, from +12.2 up.", "The electrons with a U may settle in several states, and this is the lowest that a search found in this cell."]}}